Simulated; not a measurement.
{"formula": "Rb2PtBr6", "space_group": "Fm-3m", "property": "relaxed structure and formation energy", "method": {"name": "r²SCAN+rVV10", "program": "dft"}, "notes": ["A learned potential took the relaxation's first steps, and DFT finished it. No distortion of lower symmetry was looked for, except any that an order of spins or orbitals brings, so the crystal may be unstable against one.", "The values with spin–orbit coupling rest on a further run, with no atom moved. All the others leave it out.", "The hull is built from a list of measured and predicted phases of these elements, in the same method. Most of those were relaxed by a learned potential and then loosely by DFT, which in a few left the potential's cell as it was.", "In our tests the cohesive energies of 22 transition metals missed by 0.4 eV per atom on average, and a compound carries its elements' errors in proportion.", "The formation energy is relative to bcc Rb, fcc Pt and solid Br₂.", "Our list of phases has no other structure of this formula, so none was compared.", "In our tests on compounds of Rh, Ir, Pd, Pt or Au with oxygen or a halogen, the gap in r²SCAN+rVV10 was typically 30 to 50% narrower than HSE06's, which may itself be too wide."], "values": {"formation_energy_eV_per_atom": -1.188, "energy_above_hull_meV_per_atom": 0, "cohesive_energy_eV_per_atom": 3.04, "band_gap_eV": 1.3, "gap_is_direct": false, "least_direct_gap_eV": 1.33, "density_g_per_cm3": 5.07, "volume_Å3_per_atom": 30.78, "magnetic_order": "none", "formation_energy_with_spin_orbit_eV_per_atom": -1.185, "band_gap_with_spin_orbit_eV": 1.25, "least_direct_gap_with_spin_orbit_eV": 1.35, "dimensions_of_bonding": 3, "is_polar": false, "nearest_neighbours_Å": {"Pt–Br": 2.48, "Rb–Br": 3.66}, "neighbours": {"Rb": "12 Br at 3.66 Å [RbBr₁₂ cuboctahedron]", "Pt": "6 Br at 2.48 Å [PtBr₆ octahedron]", "Br": "1 Pt at 2.48 Å and 4 Rb at 3.66 Å"}, "lowest_mixture_of_other_formulas": [{"formula": "PtBr4", "space_group": "Pbca", "share_of_atoms": 0.556, "formation_energy_eV_per_atom": -0.318, "structure_is_by_analogy": true}, {"formula": "RbBr", "space_group": "Pm-3m", "share_of_atoms": 0.444, "formation_energy_eV_per_atom": -1.985, "structure_is_from": "the Materials Project"}], "energy_above_that_mixture_meV_per_atom": -129}, "structure": {"cell": {"a": 10.348}, "sites": [["Rb", "8c", 0.25, 0.25, 0.25], ["Pt", "4a", 0, 0, 0], ["Br", "24e", 0.2399, 0, 0]], "relaxed_in": "r²SCAN+rVV10", "before_relaxation": {"source": "a calculated one, made by putting other elements into a structure from the Materials Project or the Crystallography Open Database and relaxing it with the learned potential PET-OMat", "space_group": "Fm-3m", "cell": {"a": 10.803}, "sites": [["Rb", "8c", 0.25, 0.25, 0.25], ["Pt", "4a", 0, 0, 0], ["Br", "24e", 0.2319, 0, 0]]}}, "notes_on_the_results": {"notes": ["The RbBr in the mixture lies 3 meV per atom below its usual form, which is in space group Fm-3m (COD 9009737).", "The relaxed crystal is itself among the listed phases, one built by analogy with a form of Rb₂PdBr₆.", "No moments survive from a start with parallel spins.", "The band gap is indirect, from Γ to X. The least direct gap lies at X."], "on_the_method": {"known_error": "On compounds with a large volume per atom in our tests, it missed measured formation enthalpies by 0.06 eV per atom and volumes by 1.7% on average. Its competing phases and elements may have used any of our builds. Put on one zero, their energies agreed within 0.13 meV per atom in nine of ten, but about one magnetic run in fifty ended in another state."}}, "run_times": {"relaxation_and_ground_state": ["The learned potential PET-MAD, first guess at the structure, which DFT may not use (9 atoms): 10 s on 4 vCPUs (Intel Xeon).", "r²SCAN+rVV10 single point, 3 runs (9 atoms): from 9 s (3×3×3 k-mesh) to 13 s (5×5×5 k-mesh) on 4 vCPUs (Intel Xeon), summing to 33 s.", "r²SCAN+rVV10 relaxation (9 atoms, 3×3×3 k-mesh, 5 steps): 14 s on 4 vCPUs (Intel Xeon).", "r²SCAN+rVV10 single point with band energies, 2 runs (9 atoms, 4×4×4 k-mesh): 12 s (bands at 5 k-points) and 15 s (bands at 21 k-points) on 4 vCPUs (Intel Xeon).", "r²SCAN+rVV10+SOC single point with band energies (9 atoms, 3×3×3 k-mesh, bands at 7 k-points): 7 s on 16 vCPUs (AMD EPYC).", "Together these used 7.5 vCPU-minutes."]}}